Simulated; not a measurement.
{"formula": "HgZn2Se3", "space_group": "Cc", "property": "pair of antisites", "of": {"defect": "Hg and Zn on each other's sites", "charge": 0}, "method": {"name": "r²SCAN+rVV10 supercell, relaxed in a fixed cell", "program": "dft", "known_error": "It wasn't checked against measurement; in our tests larger cells changed it by up to 0.52 eV, and may change it by more where the two atoms aren't neighbours or leave their sites."}, "notes": ["Two nearby atoms of unlike elements, from among Hg and Zn, were exchanged in a supercell of 60 atoms that repeats every 11.5 Å, and all atoms were relaxed in the fixed cell.", "Only the neutral defect was calculated, though in a crystal with a gap a charged one may cost less.", "An element's sites are numbered in the order in which the structure lists them.", "The values leave out spin–orbit coupling.", "The remaining notes are on the crystal's structure and ground state.", "Without spin–orbit coupling, a narrow gap in r²SCAN+rVV10 of a compound of Sb, Te, Hg or Tl can be too wide as well as too narrow.", "With spin–orbit coupling a gap in r²SCAN+rVV10 is usually too narrow, so it needn't be nearer the real one than the gap without."], "values": {"energy_to_exchange_two_nearby_atoms_eV": 0.05}, "structure": {"cell": {"a": 7.094, "b": 12.335, "c": 7.073, "beta": 109.09}, "sites": [["Hg", "4a", 0, 0.0873, 0], ["Zn", "4a", 0.0025, 0.417, 0.0037], ["Zn", "4a", 0.0034, 0.2545, 0.5056], ["Se", "4a", 0.1055, 0.4184, 0.3698], ["Se", "4a", 0.1379, 0.2629, 0.8726], ["Se", "4a", 0.1405, 0.0947, 0.3961]], "relaxed_in": "r²SCAN+rVV10", "starting_structure": "a calculated one from the Alexandria database"}, "ground_state": {"method": "r²SCAN+rVV10", "program": "dft", "energy_above_hull_meV_per_atom": 15, "magnetic_order": "none"}, "notes_on_the_results": {"notes": ["The cheapest pair is Hg–Zn2 (4.22 Å), whose exchange takes 0.05 eV.", "The mean distance to the atoms that were nearest to each site goes from 2.65 to 2.46 Å with Zn on Hg's site (4 Se) and from 2.45 to 2.64 Å with Hg on Zn2's site (4 Se).", "The crystal's gap in r²SCAN+rVV10 is 0.87 eV, and the swap leaves no level deep in it, and no free electrons or holes.", "A learned potential (PET-OMat) gave DFT its first guesses, and found no other low minimum by pushing the atoms around this pair, leaving aside any in which it goes back. Also relaxed: Hg–Zn2 (4.04 Å), 0.03 eV higher; Hg–Zn2 (4.06 Å), 0.03 eV higher; Hg–Zn2 (4.12 Å), 0.04 eV higher; Hg–Zn1 (4.07 Å), 0.04 eV higher; Hg–Zn1 (4.11 Å), 0.05 eV higher; Hg–Zn1 (4.13 Å), 0.06 eV higher; Hg–Zn1 (4.08 Å), 0.06 eV higher."]}, "run_times": {"this_property": ["The learned potential PET-OMat, relaxations of a supercell with an antisite pair (60 atoms, 8 defect positions): 46 s on 16 vCPUs (AMD EPYC).", "r²SCAN+rVV10 relaxation in a fixed cell, 9 runs (60 atoms, 9 k-points, 4 steps): 43 to 69 s each on 16 vCPUs, summing to 8.5 min.", "r²SCAN+rVV10 single point, 25 runs: from 23 s (12 atoms, 150 k-points) to 2.3 min (60 atoms, 30 k-points) on 16 vCPUs (AMD EPYC), summing to 37 min.", "r²SCAN+rVV10 single point (12 atoms, 45 k-points): 15 s on 4 vCPUs (AMD EPYC).", "Together these used 12 vCPU-hours.", "Its runs, timed or not, include those on the perfect crystal."]}}